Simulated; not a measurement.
{"formula": "Cs4TlMn3Br12", "space_group": "Im-3m", "property": "effective masses", "method": {"name": "r²SCAN+U+rVV10 without spin–orbit coupling or phonons, as the bare bands' conductivity masses, averaged over each edge's carriers at 300 K", "program": "The DFT code and BoltzTraP2 26.3.1", "known_error": "We have no test on magnets, whose masses depend strongly on the functional and the U."}, "notes": ["The distance to the next band is the least at one k-point, among the states within 0.1 eV of the edge.", "The moments are held in their order, which a real crystal may have lost at 300 K. Another order, even of nearly the same energy, can halve or double a heavy mass.", "The calculated cell is nearly 8 copies of a smaller one. That folds the bands, so the next band can be the same one, brought from another wavevector.", "These masses can depend strongly on the U, and with the same U two codes differed by a quarter in one of our tests. Real carriers in such a crystal may hop as small polarons, which are left out.", "The remaining notes are on the crystal's structure and ground state.", "In our tests on five chlorides and bromides, the gap in r²SCAN with a U was up to 1.5 eV too narrow.", "r²SCAN+U+rVV10 can choose the wrong magnetic order, or give one to a crystal that really has none."], "caution": "Some of these results are doubtful; see the notes after them.", "structure": {"cell": {"a": 10.944}, "sites": [["Cs", "8c", 0.25, 0.25, 0.25], ["Tl", "2a", 0, 0, 0], ["Mn", "6b", 0, 0.5, 0.5], ["Br", "12d", 0.25, 0, 0.5], ["Br", "12e", 0.2653, 0, 0]], "relaxed_in": "r²SCAN+U+rVV10 (U = 1.7 eV on Mn)", "starting_structure": "a calculated one from the Alexandria database"}, "values": {"electron_mass_mₑ": 0.29, "electron_density_of_states_mass_mₑ": 0.25, "effective_density_of_conduction_states_at_300_K_per_cm3": 3.2e+18, "distance_to_the_next_conduction_band_of_its_spin_eV": 3.3, "hole_mass_mₑ": 1.3, "hole_density_of_states_mass_mₑ": 1.2, "effective_density_of_valence_states_at_300_K_per_cm3": 3.2e+19, "distance_to_the_next_valence_band_of_its_spin_eV": 0.46}, "ground_state": {"method": "r²SCAN+U+rVV10", "program": "dft", "energy_above_hull_meV_per_atom": 36, "magnetic_order": "antiferromagnetic"}, "notes_on_the_results": {"notes": ["The gap of these bands, 0.19 eV, is well under HSE06's, 0.53, but HSE06 can overstate the gaps of such compounds, so either may be the nearer.", "The real crystal may be a metal, without these band edges.", "The remaining notes are on the crystal's structure and ground state.", "The ground state's band edges weren't searched for again with spin–orbit coupling, so its gap with that may be too wide."]}, "run_times": {"this_property": ["r²SCAN+U+rVV10 single point with band energies, 8 runs (40 atoms, 108 k-points, spin-polarised): from 51 s (bands at 10 k-points) to 8.1 min (bands at 160 k-points) on 16 vCPUs (Intel Xeon), summing to 34 min.", "BoltzTraP2, band interpolation and Boltzmann transport (40 atoms, 6 bands, 96 irreducible k-points): 2 s on 4 vCPUs (Intel Xeon).", "Together these used 9.1 vCPU-hours."]}}